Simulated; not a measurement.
{"formula": "TlNdSiS4", "space_group": "P2_1/m", "property": "orbital make-up of the electronic states", "method": {"name": "r²SCAN+rVV10, with Löwdin's projections of the states", "program": "our DFT code", "known_error": "In our tests on 61 crystals, our DFT code and VASP agreed within 0.05 eV on a centre and 1 point on a share nine times in ten, but another choice of orbitals often changes a share by 10 to 60% of itself, and typically moves a centre by 0.1 eV, or by 0.3 for an early metal's d and 0.7 for a metal's p."}, "notes": ["Our DFT code projects the states on free atoms' orbitals, made orthogonal by Löwdin's method, and our own script averages over energy, so counts and shares are approximate.", "A shell's centre is the mean energy of the middle 80% of its filled states, over all its element's atoms, and its marks are the means around their 10% and 90% points. Its count includes its share of the bonds, so a formally empty shell has one too.", "Energies are from the valence-band top, and states are counted down to −17 eV. A shell may have gaps between its marks, so its centre is a mean and needn't be a level. Weight in a distant band can pull a mark far out, and the centre too.", "The shares of the highest filled and the lowest empty state are means over any states that are degenerate with them. Those within 0.3 eV can differ, since a flatter band nearby can outweigh that state.", "The rest of the states lies in shells that aren't named, such as most elements' outer s, or in no orbital, as between the atoms. Most metals' empty p shells aren't projected on, so their neighbours' counts and shares take in part of that weight.", "The d shell of Nd is wide enough to take in part of the neighbours' states, so its weight in the filled states can be too high.", "These states are calculated without spin–orbit coupling, which would split Tl 6p.", "The remaining notes are on the crystal's structure and ground state.", "Nd is calculated as trivalent, with its 4f electrons held in the core, so their moment and levels are left out. Its PAW file is pslibrary's, regenerated with an added f projector that was set by agreement with VASP.", "The gap in r²SCAN+rVV10 is usually too narrow, but the 4f levels that are left out, above all Pr's and Tb's, can really lie inside a wide gap, and make the real one narrower still.", "The ground state's values with spin–orbit coupling are our DFT code's without it, plus the changes that VASP finds in r²SCAN, since our DFT code can't add it with our PAW files that hold 4f electrons in the core."], "structure": {"cell": {"a": 6.485, "b": 6.525, "c": 8.616, "beta": 107.95}, "sites": [["Tl", "2e", 0.2318, 0.25, 0.4323], ["Nd", "2e", 0.2664, 0.25, 0.9467], ["Si", "2e", 0.7114, 0.25, 0.8135], ["S", "2e", 0.8985, 0.25, 0.0651], ["S", "2e", 0.9041, 0.25, 0.6578], ["S", "4f", 0.5034, 0.0036, 0.2253]], "relaxed_in": "r²SCAN+rVV10", "starting_structure": "a calculated one from the Alexandria database"}, "values": {"filled_shells": {"Tl 6s": {"electrons_per_atom": 1.9, "centre_eV": -3.52, "lower_mark_eV": -5.1, "upper_mark_eV": -0.6}, "Tl 6p": {"electrons_per_atom": 0.8, "centre_eV": null, "lower_mark_eV": null, "upper_mark_eV": -0.9}, "Nd 5d": {"electrons_per_atom": 1.7, "centre_eV": null, "lower_mark_eV": null, "upper_mark_eV": -0.7}, "Si 3p": {"electrons_per_atom": 2.2, "centre_eV": null, "lower_mark_eV": null, "upper_mark_eV": -2.7}, "S 3p": {"electrons_per_atom": 4.6, "centre_eV": -1.9, "lower_mark_eV": -4.7, "upper_mark_eV": -0.4}}, "shares_within_0.3_eV_of_the_valence_band_top_percent": {"S 3p": 87, "Tl 6s": 7, "Nd 5d": 2, "Tl 6p": 1, "the rest": 3}, "shares_within_0.3_eV_of_the_conduction_band_bottom_percent": {"Nd 5d": 58, "Tl 6p": 11, "S 3p": 10, "Si 3p": 2, "the rest": 18}, "shares_of_the_highest_filled_state_percent": {"S 3p": 96, "Nd 5d": 1, "Tl 6p": 1, "the rest": 3}, "shares_of_the_lowest_empty_state_percent": {"Nd 5d": 58, "S 3p": 14, "Tl 6p": 7, "Si 3p": 1, "the rest": 20}}, "ground_state": {"method": "r²SCAN+rVV10", "program": "our DFT code", "energy_above_hull_meV_per_atom": 0, "magnetic_order_without_4f_moments": "none"}, "notes_on_the_results": {"notes": ["Part of Tl 6p lies far down, among the s bands, which pull its lower mark down to −12.5 eV, and can pull its centre too, which comes out at −4.02 eV, so neither is given as a value.", "Part of Nd 5d lies far down, among the s bands, which pull its lower mark down to −11.0 eV, and can pull its centre too, which comes out at −2.91 eV, so neither is given as a value.", "Part of Si 3p lies far down, among the s bands, which pull its lower mark down to −12.0 eV, and can pull its centre too, which comes out at −6.51 eV, so neither is given as a value."]}, "run_times": {"this_property": ["Our DFT code, r²SCAN+rVV10 single point with density of states (14 atoms, 48 k-points, 567-point k-mesh for the density of states): 53 s on 16 vCPUs (Intel Xeon)."]}}